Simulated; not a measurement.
{"formula": "Cr4Ga2CN", "space_group": "P-3m1", "property": "relaxed structure and formation energy", "method": {"name": "r²SCAN", "program": "dft", "known_error": "On magnetic metals in our tests, it missed measured formation enthalpies by 0.08 eV per atom and volumes by 2% on average. Its competing phases and elements may have used any of our builds. Put on one zero, their energies agreed within 0.13 meV per atom in nine of ten, but about one magnetic run in fifty ended in another state."}, "notes": ["A learned potential took the relaxation's first steps, and DFT finished it. No distortion of lower symmetry was looked for, except any that an order of spins or orbitals brings, so the crystal may be unstable against one.", "The hull is built from a list of measured and predicted phases of these elements, in the same method. Most of those were relaxed by a learned potential and then loosely by DFT, which in a few left the potential's cell as it was.", "In our tests the cohesive energies of 22 transition metals missed by 0.4 eV per atom on average, and a compound carries its elements' errors in proportion.", "The states at the Fermi level are averaged over about 0.1 eV.", "A label such as Cr1 counts that element's sites, in the structure's order.", "Our list of phases has no other structure of this formula, so none was compared.", "r²SCAN can give a metal moments that are too large, or that the real one lacks, and can choose the wrong order."], "structure": {"cell": {"a": 2.888, "c": 12.897}, "sites": [["Cr", "2d", "1/3", "2/3", 0.0879], ["Cr", "2d", "1/3", "2/3", 0.4101], ["Ga", "2d", "1/3", "2/3", 0.7523], ["C", "1a", 0, 0, 0], ["N", "1b", 0, 0, 0.5]], "relaxed_in": "r²SCAN", "before_relaxation": {"source": "a calculated one, made by putting other elements into a structure from the Materials Project or the Crystallography Open Database and relaxing it with the learned potential PET-OMat", "space_group": "P-3m1", "cell": {"a": 2.907, "c": 12.299}, "sites": [["Cr", "2d", "1/3", "2/3", 0.0846], ["Cr", "2d", "1/3", "2/3", 0.4192], ["Ga", "2d", "1/3", "2/3", 0.7495], ["C", "1a", 0, 0, 0], ["N", "1b", 0, 0, 0.5]]}}, "values": {"formation_energy_eV_per_atom": -0.277, "energy_above_hull_meV_per_atom": 23, "cohesive_energy_eV_per_atom": 4.28, "band_gap_eV": 0.0, "states_at_fermi_level_per_eV_per_atom": 0.48, "unenhanced_sommerfeld_coefficient_mJ_per_K2_per_mol_of_atoms": 1.14, "density_g_per_cm3": 6.66, "volume_Å3_per_atom": 11.64, "magnetic_order": "antiferromagnetic", "kind_of_order_is_decided_in_this_method": true, "net_moment_μB_per_formula_unit": 0.0, "dimensions_of_bonding": 3, "is_polar": false, "nearest_neighbours_Å": {"Cr–C": 2.02, "Cr–N": 2.03, "Cr–Ga": 2.65}, "neighbours": {"Cr1": "3 C at 2.02 Å, 3 Ga at 2.65 Å and 9 Cr (3 at 2.81 and 6 at 2.89 Å)", "Cr2": "3 N at 2.03 Å, 3 Ga at 2.68 Å and 9 Cr (3 at 2.86 and 6 at 2.89 Å)", "Ga": "6 Cr (3 at 2.65 and 3 at 2.68 Å) and 6 Ga at 2.89 Å [anticuboctahedron]", "C": "6 Cr at 2.02 Å [CCr₆ octahedron]", "N": "6 Cr at 2.03 Å [NCr₆ octahedron]"}, "lowest_mixture_of_other_formulas": [{"formula": "Cr2GaC", "space_group": "P6_3/mmc", "share_of_atoms": 0.5, "formation_energy_eV_per_atom": -0.105, "structure_is_from": "the Materials Project"}, {"formula": "CrGa", "space_group": "P4/mmm", "share_of_atoms": 0.25, "formation_energy_eV_per_atom": -0.126, "structure_is_by_analogy": true}, {"formula": "CrN", "space_group": "Fm-3m", "share_of_atoms": 0.25, "formation_energy_eV_per_atom": -0.862, "structure_is_from": "the Materials Project"}], "energy_above_that_mixture_meV_per_atom": 23}, "notes_on_the_results": {"notes": ["Through its 3 C, Cr1 shares edges with 3 Cr, and corners with 9 Cr (Cr–C–Cr 91 to 180°). Through its 3 N, Cr2 shares edges with 3 Cr, and corners with 9 Cr (Cr–N–Cr 91 to 180°). That count leaves out Ga.", "The formation energy is relative to antiferromagnetic bcc Cr, α-Ga, graphite and N₂ molecules.", "In its magnetic order, a distortion strains the crystal by up to 2.1% and shifts atoms by up to 0.05 Å, which is averaged out in the structure that is given. Before that averaging, Cr2 has 3 N (2 at 2.02 and 1 at 2.05 Å)."]}, "run_times": {"relaxation_and_ground_state": ["The learned potential PET-OMat, first guess at the structure, which DFT may not use (8 atoms): 6 s on 4 vCPUs (Intel Xeon).", "r²SCAN single point, 23 runs (8 atoms): from 9 s (784 k-points, light settings) to 39 s (784 k-points, spin-polarised, light settings) on 4 vCPUs (AMD EPYC), summing to 7.7 min.", "r²SCAN single point, 19 runs (16 atoms, spin-polarised): from 8 s (392 k-points, light settings) to 53 s (648 k-points) on 16 vCPUs (AMD EPYC), summing to 6.8 min.", "r²SCAN relaxation, 13 runs (spin-polarised): from 11 s (8 atoms, 441 k-points, 6 steps) to 50 s (16 atoms, 216 k-points, 10 steps) on 16 vCPUs (AMD EPYC), summing to 4.5 min.", "r²SCAN single point, 2 runs (8 atoms, 784 k-points, spin-polarised, light settings): 5.7 to 5.9 min each on 4 vCPUs (AMD EPYC).", "r²SCAN single point with band energies (16 atoms, 648 k-points, bands at 332 k-points, spin-polarised): 51 s on 16 vCPUs (AMD EPYC).", "Together these used 4.5 vCPU-hours."]}}